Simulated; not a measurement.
{"material": "amorphous SiO₂/largely crystalline HfO₂ with an oxide layer of 75% Eu and 25% Pr", "family": "dipole layers between amorphous silica and largely crystalline hafnia", "design": {"dopant": "Eu", "codopant": "Pr", "share": 25}, "added_cations_1e14_per_cm2": {"Eu": 5.44, "Pr": 1.81}, "method": "Learned potentials made this structure. NEP89 quenched the two films, and PET-MAD relaxed them, and then, with every mass set to 25 u, melted the middle of the stack at 5000 K, held it at 3200 K for 4.5 ps, cooled it to 1400 K in 9 ps and then to 100 K, and relaxed it. r²SCAN in VASP at 420 eV (PAW, Γ point, dipole correction) then relaxed it for up to 12 steps, towards 0.12 eV/Å. Atoms tagged 0 stayed where the potentials put them, and those tagged 2 moved as one body. A threshold shift is the vacuum step of a blank, which is the same stack with a layer of HfO₂, less this stack's. The learned potential is poor for open 4f shells, so it melted Y in place of Eu, and only the DFT relaxation tells the two apart. There Eu is trivalent, with its 4f electrons held in the core, so their levels are left out of the gap. The learned potential is poor for open 4f shells, so it melted La in place of Pr, and only the DFT relaxation tells the two apart. There Pr is trivalent, with its 4f electrons held in the core, so their levels are left out of the gap. Our DFT code has no PAW file of Eu, Gd or Yb with 4f in the core, so VASP calculated these cells. The undoped ones are our DFT code's.", "check_against_measurements": "This method missed its check: for six elements, differences between mean shifts were 0.32 V off, where 0.25 was allowed and predicting no change gives 0.44. That supports a large change's direction, and not its size. The other quantities are unchecked. No measured shift was compared for Eu. No measured shift was compared for Pr.", "limits": "There is no silicon channel, gate metal or fixed charge, and the layer was put at the interface by hand. The potentials have no explicit long-range electrostatics. PET-MAD's energies favour large dipoles more than r²SCAN's do, so it probably exaggerates differences between layers. The slab's free faces can set its gap. The melt's height is fixed by an assumed volume for each oxide, which the added thickness mostly repeats.", "note": "This is one small glass. Its step scatters from glass to glass by 0.6 to 1.2 V, depending on the layer, so only the mean of many is a prediction. A state's shares are of its weight inside VASP's PAW spheres, and another division would give other shares.", "caution": "Some of these results are doubtful; see the notes after them.", "zero_of_the_shifts": "The blank only adds HfO₂ to HfO₂, which should shift nothing, yet its vacuum step lies 0.26 ± 0.05 V from that of the stack with no layer, for an unknown cause. So the zero of these shifts is unsure by about that much, and those from the blank were mostly more negative than the measured ones.", "threshold_shift_of_all_cells_V": {"mean": -0.383, "standard_error": 0.066, "cells": 128, "mean_from_the_stack_with_no_layer": -0.118}, "r2SCAN": {"vacuum_step_hafnia_less_silica_eV": -2.141, "slab_gap_eV": 3.537, "highest_filled_state_shares": {"O": 0.95, "Si": 0.01, "Hf": 0.0, "Eu": 0.04, "Pr": 0.01}, "lowest_empty_state_shares": {"O": 0.14, "Si": 0.0, "Hf": 0.86, "Eu": 0.0, "Pr": 0.0}, "threshold_shift_V": 0.311, "largest_force_left_eV_per_angstrom": 0.229, "dopants": {"Eu": {"effective_coordination_number": 5.02, "oxygen_bond_angstrom": 2.288, "share_of_its_oxygens_on_Si": 0.59, "share_of_its_oxygens_on_Hf": 0.32}, "Pr": {"effective_coordination_number": 5.15, "oxygen_bond_angstrom": 2.387, "share_of_its_oxygens_on_Si": 0.55, "share_of_its_oxygens_on_Hf": 0.36}}, "Si_O_Si_bridges": 42, "oxygens_on_one_Si": 12, "O_O_bonds": 0}, "structure_from_the_learned_potentials": {"cell_angstrom": [10.5, 10.5, 29.0], "elements": "O O Si O O Si O O O O Si Si O Si O O Si Si Si O Si O O O Si Si O O O O Si Si O O O O Si O O O O O Si O Si Si O Si O O O O Si O O O O O O O O Si O Si Si Si O O Si O O O O O Hf O O O O O O Hf Hf Hf Hf O Hf Hf O O O O O O O Hf O Hf O O O O O O Hf O Hf Hf O O Hf O Hf O O O O O Hf Hf Hf O O Hf O O O Hf O O O Hf Hf O O Hf O O O O Hf Hf O O O Eu O O Eu O Pr O O O Eu Eu Eu O Eu Pr O O O O", "tags": "10011100110111100111001010010100011010000001010000110001011001111111010121122121211112211111222221211221122211222122111111112222111221221211222211111111111111111111", "positions_angstrom": [[5.818, 5.559, 13.334], [4.109, 6.675, 7.192], [1.584, 4.051, 7.715], [6.366, 9.721, 12.244], [7.285, 5.765, 10.946], [1.293, 3.351, 10.72], [2.352, 7.379, 5.438], [8.678, 5.124, 7.332], [0.606, 1.981, 10.207], [8.992, 0.877, 11.267], [1.629, 8.667, 6.159], [7.229, 5.567, 12.588], [8.207, 4.331, 12.994], [1.318, 9.215, 9.162], [2.606, 6.674, 14.851], [1.655, 8.47, 7.785], [7.398, 9.168, 8.248], [0.9, 8.592, 11.777], [6.45, 10.217, 10.745], [3.368, 1.072, 13.902], [3.836, 0.393, 6.016], [2.869, 3.189, 7.247], [2.645, 3.551, 14.26], [0.127, 3.354, 7.55], [3.273, 2.525, 13.15], [7.943, 5.652, 5.968], [7.91, 9.407, 5.148], [1.207, 8.056, 10.28], [6.96, 10.434, 7.328], [2.547, 10.194, 9.528], [5.672, 6.67, 7.611], [6.789, 10.482, 5.707], [5.194, 10.15, 5.466], [10.488, 10.153, 9.267], [4.479, 8.367, 13.839], [5.534, 3.272, 6.373], [9.274, 7.635, 13.635], [0.074, 8.82, 5.671], [6.182, 8.06, 8.307], [6.534, 6.389, 6.28], [7.602, 4.289, 5.095], [2.514, 9.981, 5.765], [3.943, 3.288, 6.017], [5.094, 9.998, 9.849], [9.007, 8.393, 5.874], [2.926, 8.082, 14.1], [3.984, 0.674, 7.622], [2.973, 6.073, 6.186], [8.116, 2.613, 6.998], [3.692, 1.853, 5.263], [0.345, 4.277, 11.618], [1.774, 4.135, 9.357], [9.042, 3.619, 7.846], [3.614, 4.779, 5.363], [7.008, 1.477, 5.062], [4.829, 2.549, 12.518], [8.846, 6.849, 5.321], [2.428, 2.81, 11.798], [7.266, 1.04, 14.434], [8.65, 8.45, 7.472], [5.913, 5.393, 8.579], [3.929, 0.406, 9.206], [4.052, 1.853, 9.941], [10.406, 0.586, 10.645], [5.194, 2.405, 10.922], [6.891, 4.735, 9.74], [7.796, 7.014, 13.318], [5.808, 3.781, 10.455], [7.038, 2.917, 5.832], [7.617, 9.621, 9.773], [1.665, 5.462, 6.937], [6.47, 1.385, 10.909], [0.456, 5.978, 23.931], [6.759, 9.419, 19.655], [2.713, 4.436, 19.838], [8.096, 7.719, 21.922], [5.376, 0.724, 22.118], [9.07, 4.258, 18.21], [8.14, 2.467, 23.877], [1.017, 1.045, 18.982], [0.451, 2.478, 23.936], [5.505, 9.405, 17.911], [2.987, 7.734, 19.845], [0.01, 5.727, 18.592], [5.412, 6.025, 18.32], [0.449, 9.48, 23.938], [6.848, 4.218, 23.504], [7.968, 7.691, 19.676], [1.624, 9.166, 19.486], [6.243, 0.889, 18.107], [4.153, 7.771, 18.229], [5.119, 5.877, 16.306], [8.096, 4.216, 21.919], [8.14, 9.464, 23.883], [5.375, 4.223, 22.114], [1.598, 7.729, 23.509], [0.126, 0.726, 22.12], [2.788, 0.483, 19.755], [2.846, 7.735, 21.922], [6.553, 2.471, 20.102], [9.201, 9.49, 20.266], [8.096, 0.715, 21.924], [5.375, 7.727, 22.116], [9.14, 2.452, 20.212], [5.062, 2.518, 18.255], [0.124, 7.728, 22.122], [4.26, 2.474, 22.403], [6.847, 7.719, 23.507], [4.047, 9.473, 20.347], [3.718, 0.226, 18.022], [1.596, 0.728, 23.512], [8.145, 5.963, 23.877], [9.511, 2.473, 22.406], [6.769, 7.59, 17.94], [5.699, 2.472, 23.931], [2.892, 9.48, 23.882], [6.303, 4.119, 18.213], [3.679, 2.444, 19.93], [7.717, 4.155, 19.808], [10.397, 9.728, 18.624], [10.186, 2.485, 18.314], [0.231, 2.175, 16.45], [0.313, 9.84, 16.704], [7.627, 0.785, 19.784], [2.847, 4.226, 21.918], [2.897, 5.978, 23.872], [2.894, 2.482, 23.88], [9.513, 5.972, 22.405], [9.268, 8.876, 14.681], [2.262, 9.17, 15.123], [4.126, 5.994, 20.288], [9.509, 9.475, 22.409], [6.845, 0.718, 23.509], [5.786, 9.334, 15.976], [5.703, 5.972, 23.928], [4.264, 5.975, 22.4], [9.266, 5.964, 20.273], [0.125, 4.223, 22.12], [1.081, 5.817, 16.917], [1.025, 3.845, 19.009], [1.601, 4.226, 23.506], [4.259, 9.476, 22.407], [5.698, 9.472, 23.935], [2.846, 0.732, 21.925], [6.786, 6.0, 19.913], [8.02, 2.109, 12.665], [10.099, 6.474, 14.429], [9.718, 7.701, 18.28], [9.178, 0.581, 15.399], [0.791, 10.213, 11.746], [2.302, 0.93, 16.052], [8.225, 3.816, 9.306], [3.736, 4.655, 18.194], [3.963, 2.59, 16.628], [3.194, 4.856, 16.01], [5.961, 7.144, 14.82], [5.42, 10.472, 14.034], [9.982, 7.966, 12.233], [0.665, 7.75, 15.889], [0.115, 4.175, 13.786], [9.802, 2.006, 13.905], [2.092, 8.099, 12.719], [8.947, 0.743, 18.16], [1.603, 6.219, 19.763]]}, "structure_after_r2SCAN": {"cell_angstrom": [10.5, 10.5, 29.0], "elements": "O O Si O O Si O O O O Si Si O Si O O Si Si Si O Si O O O Si Si O O O O Si Si O O O O Si O O O O O Si O Si Si O Si O O O O Si O O O O O O O O Si O Si Si Si O O Si O O O O O Hf O O O O O O Hf Hf Hf Hf O Hf Hf O O O O O O O Hf O Hf O O O O O O Hf O Hf Hf O O Hf O Hf O O O O O Hf Hf Hf O O Hf O O O Hf O O O Hf Hf O O Hf O O O O Hf Hf O O O Eu O O Eu O Pr O O O Eu Eu Eu O Eu Pr O O O O", "tags": "10011100110111100111001010010100011010000001010000110001011001111111010121122121211112211111222221211221122211222122111111112222111221221211222211111111111111111111", "positions_angstrom": [[5.904, 5.578, 13.337], [4.109, 6.675, 7.192], [1.584, 4.051, 7.715], [6.432, 9.796, 12.26], [7.323, 5.833, 10.901], [1.269, 3.325, 10.676], [2.352, 7.379, 5.438], [8.678, 5.124, 7.332], [0.567, 1.977, 10.12], [8.993, 0.863, 11.258], [1.629, 8.667, 6.159], [7.288, 5.641, 12.538], [8.309, 4.448, 12.961], [1.349, 9.222, 9.161], [2.695, 6.713, 14.869], [1.655, 8.47, 7.785], [7.398, 9.168, 8.248], [0.962, 8.654, 11.782], [6.454, 10.251, 10.741], [3.301, 1.092, 13.933], [3.836, 0.393, 6.016], [2.869, 3.189, 7.247], [2.639, 3.595, 14.184], [0.127, 3.354, 7.55], [3.221, 2.501, 13.113], [7.943, 5.652, 5.968], [7.91, 9.407, 5.148], [1.341, 8.09, 10.316], [6.96, 10.434, 7.328], [2.523, 10.272, 9.504], [5.672, 6.67, 7.611], [6.789, 10.482, 5.707], [5.194, 10.15, 5.466], [10.479, 10.097, 9.291], [4.556, 8.375, 13.808], [5.534, 3.272, 6.373], [9.326, 7.683, 13.573], [0.074, 8.82, 5.671], [6.182, 8.06, 8.307], [6.534, 6.389, 6.28], [7.602, 4.289, 5.095], [2.514, 9.981, 5.765], [3.943, 3.288, 6.017], [5.061, 10.022, 9.899], [9.007, 8.393, 5.874], [3.011, 8.125, 14.131], [3.984, 0.674, 7.622], [2.973, 6.073, 6.186], [8.116, 2.613, 6.998], [3.692, 1.853, 5.263], [0.324, 4.269, 11.552], [1.788, 4.131, 9.349], [9.042, 3.619, 7.846], [3.614, 4.779, 5.363], [7.008, 1.477, 5.062], [4.782, 2.491, 12.487], [8.846, 6.849, 5.321], [2.362, 2.728, 11.768], [7.279, 1.146, 14.451], [8.65, 8.45, 7.472], [5.913, 5.393, 8.579], [3.929, 0.44, 9.203], [4.074, 1.917, 9.885], [10.406, 0.585, 10.625], [5.203, 2.438, 10.893], [6.903, 4.765, 9.739], [7.845, 7.09, 13.245], [5.849, 3.839, 10.551], [7.038, 2.917, 5.832], [7.601, 9.627, 9.772], [1.665, 5.462, 6.937], [6.478, 1.422, 10.84], [0.452, 5.95, 23.91], [6.802, 9.389, 19.646], [2.745, 4.418, 19.828], [8.092, 7.691, 21.901], [5.371, 0.696, 22.096], [9.112, 4.218, 18.208], [8.136, 2.439, 23.855], [1.037, 1.024, 19.028], [0.446, 2.45, 23.915], [5.516, 9.398, 17.94], [3.018, 7.715, 19.836], [0.039, 5.694, 18.578], [5.461, 6.007, 18.325], [0.444, 9.453, 23.916], [6.844, 4.191, 23.482], [8.008, 7.672, 19.648], [1.669, 9.14, 19.447], [6.241, 0.874, 18.167], [4.19, 7.739, 18.236], [5.193, 5.842, 16.338], [8.092, 4.188, 21.897], [8.136, 9.436, 23.861], [5.371, 4.196, 22.092], [1.594, 7.701, 23.487], [0.121, 0.698, 22.099], [2.813, 0.456, 19.745], [2.842, 7.707, 21.9], [6.589, 2.469, 20.101], [9.228, 9.466, 20.263], [8.092, 0.688, 21.903], [5.371, 7.699, 22.094], [9.16, 2.427, 20.216], [5.089, 2.544, 18.272], [0.119, 7.7, 22.1], [4.256, 2.446, 22.382], [6.842, 7.691, 23.486], [4.071, 9.449, 20.338], [3.724, 0.189, 18.022], [1.592, 0.701, 23.49], [8.141, 5.935, 23.856], [9.507, 2.445, 22.384], [6.806, 7.57, 17.934], [5.695, 2.444, 23.91], [2.887, 9.452, 23.86], [6.362, 4.106, 18.215], [3.71, 2.415, 19.953], [7.758, 4.14, 19.792], [10.434, 9.719, 18.632], [10.236, 2.463, 18.337], [0.32, 2.168, 16.497], [0.38, 9.839, 16.739], [7.648, 0.769, 19.771], [2.843, 4.199, 21.896], [2.892, 5.951, 23.851], [2.89, 2.454, 23.858], [9.509, 5.945, 22.384], [9.321, 8.899, 14.645], [2.416, 9.203, 15.202], [4.146, 5.975, 20.286], [9.505, 9.448, 22.387], [6.841, 0.691, 23.487], [5.807, 9.371, 16.026], [5.699, 5.944, 23.906], [4.259, 5.948, 22.378], [9.306, 5.923, 20.265], [0.121, 4.196, 22.098], [1.099, 5.748, 16.902], [1.038, 3.824, 19.07], [1.597, 4.198, 23.485], [4.255, 9.448, 22.385], [5.694, 9.444, 23.913], [2.842, 0.705, 21.903], [6.834, 5.982, 19.901], [8.021, 2.203, 12.62], [10.149, 6.5, 14.34], [9.75, 7.675, 18.289], [9.216, 0.625, 15.372], [0.834, 10.274, 11.742], [2.321, 0.9, 16.096], [8.214, 3.821, 9.304], [3.822, 4.568, 18.223], [4.028, 2.54, 16.629], [3.231, 4.828, 15.992], [6.066, 7.179, 14.865], [5.417, 10.547, 14.044], [10.022, 8.031, 12.173], [0.722, 7.738, 15.881], [0.178, 4.224, 13.728], [9.843, 2.076, 13.879], [2.08, 8.183, 12.818], [8.984, 0.737, 18.169], [1.661, 6.204, 19.684]]}, "notes_on_the_results": {"known_limit": "Where our DFT code holds a lanthanide's 4f shell in the core, it uses pslibrary's PAW files with an added f projector. That projector was set by agreement with VASP, so a repeat in VASP isn't wholly independent. "}, "run_times": ["melt and quench of 2 cells with the learned potential PET-MAD, 64 runs (164 atoms): 2,054 to 5,279 s each on 4 vCPUs (AMD EPYC, Intel Xeon).", "r²SCAN relaxation in VASP, 128 runs (164 atoms): 1,186 to 5,922 s each on 16 vCPUs (AMD EPYC, Intel Xeon).", "HSE06 single point in VASP, 4 runs (164 atoms): 1,214 to 2,394 s each on 16 vCPUs (AMD EPYC)."]}